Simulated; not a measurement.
{"formula": "K3CrS3", "space_group": "C2/m", "property": "magnetic ordering temperature, exchange couplings and magnons", "method": {"name": "r²SCAN+rVV10 fit to collinear orders' energies, with a classical Monte Carlo", "program": "The DFT code and UppASD 6.0.2", "known_error": "On insulators in our tests, it came within a quarter of the measured ordering temperature for 8 of 17, and was mostly too high."}, "notes": ["These values belong to the calculated collinear order, which may well not be the real one, and another order would have others.", "The couplings are from the energies of collinear orders, with the relaxed crystal held. 14 runs were made, in cells of up to 28 atoms. The k-meshes have 24 to 45 points.", "The Curie–Weiss temperature is much rougher than an ordering temperature, and can have the wrong sign where couplings compete.", "A coupling's neighbours are the number of such pairs that an atom of its first site has, on average.", "With the same couplings, quantum spins S would have mean-field and Curie–Weiss temperatures (S + 1)/S times as large as these classical ones.", "For Cr, Mn, Fe and Ni, r²SCAN's couplings are about 1.2 to 2.2 times too strong (judging by Alaei et al., arXiv:2504.15764). Classical spins order too low, which partly hides that in the temperature.", "The remaining notes are on the crystal's structure and ground state.", "Without a U, the gap in r²SCAN+rVV10 of a compound with moments on an open d shell can be several times too narrow.", "r²SCAN+rVV10 can choose the wrong magnetic order, or give one to a crystal that really has none."], "caution": "Some of these results are doubtful; see the notes after them.", "values": {"neel_temperature_K": null, "mean_field_temperature_K": null, "curie_weiss_temperature_K": 234, "model_keeps_the_order": true, "magnon_bandwidth_meV": null, "mean_spins_with_what_they_induce_μB": {"Cr": 3.0}, "chief_couplings": [{"pair": "Cr–Cr", "distance_Å": 3.05, "neighbours": 1, "J_meV": 60.4}]}, "structure": {"cell": {"a": 8.381, "b": 12.487, "c": 7.584, "beta": 101.99}, "sites": [["K", "4g", 0, 0.1773, 0], ["K", "4h", 0, 0.2612, 0.5], ["K", "4i", 0.3898, 0, 0.1401], ["Cr", "4i", 0.1587, 0, 0.641], ["S", "4i", 0.1095, 0, 0.3321], ["S", "8j", 0.2078, 0.3561, 0.2231]], "relaxed_in": "r²SCAN+rVV10", "starting_structure": "a calculated one from the Alexandria database"}, "ground_state": {"method": "r²SCAN+rVV10", "program": "dft", "energy_above_hull_meV_per_atom": 49, "magnetic_order": "antiferromagnetic", "kind_of_order_is_decided_in_this_method": false}, "notes_on_the_results": {"notes": ["They are fitted to E = −Σ J e·e over pairs of unit vectors, so a positive J favours parallel spins. There are 5 couplings, out to 7.0 Å, which take in those of longer bonds. Of the couplings, 4 are too small to tell from none, and taken as none. The fit misses the energies by 1.6 meV per spin, where those energies span 63 meV per spin. So large a misfit could hide weak couplings that matter, so the results are rough.", "All of one atom's couplings add up to: Cr +60.4 meV.", "In the model this order is stable against every small turn, so no spiral, canting or other order lies lower.", "In a classical Monte Carlo (UppASD) it is disordered even at a twenty-fifth of the 234 K of mean field, so no ordering temperature or magnons are given. Its couplings of over a twentieth of the strongest join the spins only into small groups.", "The remaining notes are on the crystal's structure and ground state.", "The magnetic order is undecided, since the lowest states are too close to rank with confidence.", "The gap depends on the order: in r²SCAN+rVV10 and on the same k-points, another state, with a net moment of 3.0 μB per formula unit, has a gap that is 0.19 eV narrower."]}, "run_times": {"this_property": ["r²SCAN+rVV10 single point, 14 runs (spin-polarised): from 5 s (14 atoms, 45 k-points) to 52 s (28 atoms, 36 k-points) on 16 vCPUs, summing to 4.8 min.", "UppASD, classical Heisenberg Monte Carlo temperature scan with the model's ground state and spin waves (4 spins and 2 couplings per cell, supercells of some thousands of spins): 6 s on 16 vCPUs (AMD EPYC).", "Together these used 79 vCPU-minutes."]}}